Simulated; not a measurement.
{"formula": "BaYPt", "space_group": "P4/nmm", "property": "orbital make-up of the electronic states", "method": {"name": "r²SCAN, with Löwdin's projections of the states", "program": "our DFT code", "known_error": "In our tests on 61 crystals, our DFT code and VASP agreed within 0.05 eV on a centre and 1 point on a share nine times in ten, but another choice of orbitals often changes a share by 10 to 60% of itself, and typically moves a centre by 0.1 eV, or by 0.3 for an early metal's d and 0.7 for a metal's p."}, "notes": ["Our DFT code projects the states on free atoms' orbitals, made orthogonal by Löwdin's method, and our own script averages over energy, so counts and shares are approximate.", "A shell's centre is the mean energy of the middle 80% of its filled states, over all its element's atoms, and its marks are the means around their 10% and 90% points. Its count includes its share of the bonds, so a formally empty shell has one too.", "Energies are from the Fermi level, and states are counted down to −12 eV, or −17 for Ba 5p and Y 4d. A shell may have gaps between its marks, so its centre is a mean and needn't be a level. Weight in a distant band can pull a mark far out, and the centre too.", "Densities of states are of both spins, and are converged to about 5%, except beside narrow peaks and in dips. Those at the Fermi level are averaged over about 0.1 eV, so beside a steep edge they take in its tail.", "The rest of the states lies in shells that aren't named, such as most elements' outer s, or in no orbital, as between the atoms. Most metals' empty p shells aren't projected on, so their neighbours' counts and shares take in part of that weight.", "The empty d shell of Ba is projected on for the shares, and not for the counts.", "The d shells of Ba and Y are wide enough to take in part of the neighbours' states, so their weight in the filled states and at the Fermi level can be too high.", "These states are calculated without spin–orbit coupling, which would split Ba 5p and Pt 5d."], "caution": "The crystal's structure or ground state is in some doubt; see the notes after the results.", "structure": {"origin_choice": 2, "cell": {"a": 5.028, "c": 7.461}, "sites": [["Ba", "2c", 0.25, 0.25, 0.3859], ["Y", "2a", 0.75, 0.25, 0], ["Pt", "2c", 0.25, 0.25, 0.8157]], "relaxed_in": "r²SCAN", "starting_structure": "a calculated one from the Alexandria database"}, "values": {"filled_shells": {"Ba 5p": {"electrons_per_atom": 5.9, "centre_eV": -14.28, "lower_mark_eV": -14.6, "upper_mark_eV": -14.0}, "Y 4d": {"electrons_per_atom": 2.2, "centre_eV": -2.12, "lower_mark_eV": -4.0, "upper_mark_eV": -0.1}, "Pt 5d": {"electrons_per_atom": 9.1, "centre_eV": -3.37, "lower_mark_eV": -3.7, "upper_mark_eV": -3.1}}, "states_at_the_fermi_level_per_eV_per_atom": 1.15, "mean_states_per_eV_per_atom_in_ranges_from_the_fermi_level": {"−1.5 to 0 eV": 0.65, "−0.3 to 0 eV": 1.05, "0 to 0.3 eV": 1.3, "0 to 1.5 eV": 0.8}, "shares_at_the_fermi_level_percent": {"Y 4d": 41, "Ba 5d": 39, "Pt 5d": 5, "the rest": 16}, "states_at_the_fermi_level_per_eV_per_atom_of_its_element": {"Ba 5d": 1.33, "Y 4d": 1.42, "Pt 5d": 0.17}}, "ground_state": {"method": "r²SCAN", "program": "our DFT code", "energy_above_hull_meV_per_atom": 73, "magnetic_order": "ferromagnetic", "kind_of_order_is_decided_in_this_method": false}, "notes_on_the_results": {"notes": ["Within 1.5 eV of the Fermi level the density of states, per eV and atom and averaged over about 0.1 eV, is highest (1.38) at +0.20 eV. It stays above half of that from −0.28 to +0.68 eV. Within 1.5 eV of the Fermi level it is lowest (0.24) at the lower end of that range.", "The remaining notes are on the crystal's structure and ground state.", "The magnetic order is undecided, since the lowest states are too close to rank with confidence. DFT often gives a metal weak moments that the real one lacks, so this one's may not be real."]}, "run_times": {"this_property": ["Our DFT code, r²SCAN single point with density of states, 2 runs (6 atoms, 245 k-points, 1,521-point k-mesh for the density of states, spin-polarised): 24 to 25 s each on 16 vCPUs (AMD EPYC).", "Of these, the runs added for the analysis of the shells (methods run: r²SCAN) used 6.7 vCPU-minutes.", "Of these, the runs added for the analysis of the Fermi level (methods run: r²SCAN) used 6.4 vCPU-minutes.", "A calculation may also rest on runs that weren't added for it."]}}